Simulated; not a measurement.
{"formula": "SrNi2V2O8", "space_group": "R-3", "property": "phonon spectrum", "method": {"name": "harmonic phonons by finite displacements in r²SCAN+U", "program": "The DFT code for the forces and phonopy 4.13 for the interpolation, with our own scripts for the force constants and sums", "known_error": "In our tests of r²SCAN on magnetic insulators, mostly with a U, the highest optical frequency at Γ, without any longitudinal shift, was typically 1% from the measured one and at worst 35% (17 crystals), and the entropy, which lacks the spins' part, up to 22% too low (4)."}, "notes": ["The force constants are from frozen waves at 4 distinct wavevectors, on a superlattice that is at least 9 Å across.", "The LO–TO splitting is from Born charges and ε∞ found by perturbation theory with PBEsol+U, on the crystal as relaxed in PBEsol+U, with a U of 6.2 eV on Ni and 2.4 eV on V, so the longitudinal modes and the highest frequency are less sure than the rest.", "The optical frequencies at Γ are without the shift of the longitudinal modes.", "On a superlattice under 10 Å across the displacements may be off by 5% or more, since it has few of the long waves on which they rest.", "The sums over the modes are given whether or not the crystal survives to each temperature, and leave out anharmonicity, thermal expansion and the spins' part.", "An instability between the calculated wavevectors could be missed, as could a weak one to a uniform strain.", "The Debye temperature is that of a Debye spectrum with the same mean frequency, and can lie far from the usual one, which rests on the sound waves.", "The dispersion's lines are in the reciprocal axes of the conventional cell, and run from Γ up to the wave that doubles the primitive cell. A point with * is interpolated, which is least sure for the lowest branches, and can make a real mode imaginary. At ζ = 0 the longitudinal modes have their shift for that direction. On a superlattice under 10 Å across, a low mode with * can be off by half or more, as one was in our test of HfVGe.", "Wavevectors q are in the reciprocal axes of the conventional cell.", "The remaining notes are on the crystal's structure and ground state.", "In our tests on oxides of divalent Mn or Ni, the gap in r²SCAN with a U was mostly too narrow, by up to 1.8 eV.", "r²SCAN+U can choose the wrong magnetic order, or give one to a crystal that really has none."], "structure": {"cell": {"a": 4.999, "c": 21.489}, "sites": [["Sr", "3a", 0, 0, 0], ["Ni", "6c", 0, 0, 0.1706], ["V", "6c", 0, 0, 0.4208], ["O", "6c", 0, 0, 0.3438], ["O", "18f", 0.0092, 0.3264, 0.1112]], "relaxed_in": "r²SCAN+U (U = 2.4 eV on Ni and 1 eV on V)", "starting_structure": "a calculated one from the Open Quantum Materials Database"}, "values": {"has_imaginary_modes": false, "highest_frequency_cm-1": 982, "optical_frequencies_at_gamma_cm-1": [69, 69, 99, 158, 158, 159, 159, 186, 197, 197, 229, 243, 259, 259, 266, 266, 374, 374, 380, 381, 381, 387, 409, 418, 418, 428, 428, 428, 738, 738, 749, 749, 785, 831, 914, 957], "highest_longitudinal_frequency_at_gamma_cm-1": 973, "frequencies_at_zone_boundary_cm-1": {"q = (1/2, 0, 1/2)": [57, 74, 76, 100, 101, 134, 153, 172, 183, 186, 186, 192, 201, 214, 236, 239, 245, 263, 277, 325, 331, 346, 380, 388, 396, 397, 400, 412, 431, 442, 474, 752, 765, 785, 807, 813, 860, 918, 932], "q = (0, 1/2, 1)": [57, 75, 79, 108, 133, 136, 154, 154, 164, 175, 187, 193, 198, 201, 239, 254, 260, 269, 269, 320, 330, 346, 368, 393, 396, 399, 416, 418, 421, 438, 469, 751, 765, 787, 805, 815, 856, 924, 929], "q = (0, 0, 3/2)": [57, 57, 63, 63, 78, 108, 127, 127, 166, 166, 188, 217, 217, 230, 240, 254, 254, 260, 260, 366, 366, 383, 398, 398, 403, 414, 420, 420, 420, 420, 435, 739, 739, 749, 749, 819, 830, 956, 982]}, "dispersion_cm-1": {"(ζ, 0, 0)": {"ζ = 0": [0, 0, 0, 69, 96, 99, 158, 158, 159, 164, 186, 197, 197, 229, 243, 259, 266, 266, 282, 374, 374, 380, 381, 381, 387, 409, 418, 428, 428, 428, 432, 738, 749, 749, 785, 831, 860, 914, 957], "ζ = 3/4*": [52, 57, 80, 87, 90, 129, 141, 149, 175, 176, 189, 201, 206, 216, 234, 244, 251, 267, 275, 343, 353, 361, 374, 382, 394, 404, 414, 425, 431, 435, 459, 745, 759, 766, 781, 819, 845, 938, 951], "ζ = 3/2": [57, 75, 79, 108, 133, 136, 154, 154, 164, 175, 187, 193, 198, 201, 239, 254, 260, 269, 269, 320, 330, 346, 368, 393, 396, 399, 416, 418, 421, 438, 469, 751, 765, 787, 805, 815, 856, 924, 929]}, "(ζ, ζ, 0)": {"ζ = 0": [0, 0, 0, 69, 96, 99, 158, 158, 159, 164, 186, 197, 197, 229, 243, 259, 266, 266, 282, 374, 374, 380, 381, 381, 387, 409, 418, 428, 428, 428, 432, 738, 749, 749, 785, 831, 860, 914, 957], "ζ = 1/3*": [69, 71, 72, 98, 122, 138, 144, 159, 161, 176, 182, 189, 216, 225, 233, 243, 251, 261, 275, 309, 327, 356, 380, 388, 395, 409, 410, 415, 430, 442, 445, 759, 760, 807, 812, 829, 831, 918, 928], "ζ = 1/2": [57, 75, 79, 108, 133, 136, 154, 154, 164, 175, 187, 193, 198, 201, 239, 254, 260, 269, 269, 320, 330, 346, 368, 393, 396, 399, 416, 418, 421, 438, 469, 751, 765, 787, 805, 815, 856, 924, 929]}, "(0, 0, ζ)": {"ζ = 0": [0, 0, 0, 69, 69, 129, 158, 158, 159, 159, 186, 197, 197, 229, 251, 259, 259, 266, 266, 374, 374, 380, 381, 381, 409, 412, 418, 418, 428, 428, 431, 738, 738, 749, 749, 819, 831, 957, 973], "ζ = 3/4*": [36, 36, 50, 67, 67, 122, 141, 141, 164, 164, 187, 208, 208, 228, 247, 258, 258, 262, 262, 369, 369, 382, 391, 391, 404, 414, 418, 418, 425, 425, 433, 738, 738, 749, 749, 819, 830, 956, 978], "ζ = 3/2": [57, 57, 63, 63, 78, 108, 127, 127, 166, 166, 188, 217, 217, 230, 240, 254, 254, 260, 260, 366, 366, 383, 398, 398, 403, 414, 420, 420, 420, 420, 435, 739, 739, 749, 749, 819, 830, 956, 982]}}, "density_of_states": {"bin_width_cm-1": 50, "percent_of_modes": [1, 10, 6, 14, 10, 8, 4, 12, 13, 2, 0, 0, 0, 0, 2, 7, 5, 1, 5, 1]}, "mean_frequency_cm-1": 375, "mean_frequency_by_element_cm-1": {"Sr": 81, "Ni": 223, "V": 417, "O": 439}, "debye_temperature_of_the_mean_frequency_K": 719, "widest_gap_cm-1": 264, "branch_groups": [{"branches": 19, "range_cm-1": [0, 288], "kinetic_energy_percent": {"O": 40, "Ni": 27, "V": 17, "Sr": 16}}, {"branches": 12, "range_cm-1": [309, 474], "kinetic_energy_percent": {"O": 86}}, {"branches": 6, "range_cm-1": [738, 865], "kinetic_energy_percent": {"O": 76, "V": 24}}, {"branches": 2, "range_cm-1": [913, 982], "kinetic_energy_percent": {"O": 75, "V": 25}}], "zero_point_energy_meV_per_atom": 69.7, "vibrational_free_energy_meV_per_atom": {"50 K": 69, "100 K": 68, "200 K": 58, "298 K": 40, "600 K": -49, "1000 K": -221}, "vibrational_entropy_J_per_K_mol_atoms": {"50 K": 1.6, "100 K": 5.5, "200 K": 13.7, "298 K": 20.4, "600 K": 35.1, "1000 K": 47.1}, "isochoric_heat_capacity_J_per_K_mol_atoms": {"50 K": 3.3, "100 K": 8.4, "200 K": 15.2, "298 K": 18.7, "600 K": 22.8, "1000 K": 24.1}, "isochoric_specific_heat_at_298_K_J_per_g_K": 0.559, "mean_on_site_force_constant_N_per_m": {"Sr": 45, "Ni": 200, "V": 783, "O": 240}, "rms_displacement_along_one_axis_at_298_K_Å": {"Sr": 0.131, "Ni": 0.075, "V": 0.07, "O": 0.096}, "rms_displacement_along_one_axis_at_0_K_Å": {"Sr": 0.052, "Ni": 0.04, "V": 0.038, "O": 0.06}, "rms_displacement_by_axis_at_298_K_Å": {"Sr": {"c": 0.115, "perpendicular to c": 0.138}, "Ni": {"c": 0.085, "perpendicular to c": 0.069}, "V": {"c": 0.073, "perpendicular to c": 0.069}, "O": {"c": 0.097, "perpendicular to c": 0.095}}}, "ground_state": {"method": "r²SCAN+U", "program": "dft", "energy_above_hull_meV_per_atom": 27, "magnetic_order": "antiferromagnetic"}, "notes_on_the_results": {"notes": ["The zone's boundary is listed only where a wave doubles the cell. The softest mode there has 95% of its kinetic energy on Sr, and moves the atoms mostly perpendicular to c. Sr moves furthest.", "The forces are those of its calculated antiferromagnetic order at 0 K.", "The remaining notes are on the crystal's structure and ground state.", "The crystal lies 27 meV per atom above another structure of this formula, a measured one (COD 2002120) in space group I4_1cd."]}, "run_times": {"this_property": ["r²SCAN+U single point (13 atoms, 128 k-points, spin-polarised): 41 s on 4 vCPUs (Intel Xeon).", "r²SCAN+U single point, 63 runs (spin-polarised): from 20 s (13 atoms, 128 k-points) to 83 s (26 atoms, 64 k-points) on 16 vCPUs, summing to 52 min.", "PBEsol+U single point, 2 runs (13 atoms, spin-polarised): 15 s (81 k-points) and 38 s (256 k-points) on 4 vCPUs (Intel Xeon).", "PBEsol+U relaxation (13 atoms, 81 k-points, spin-polarised, 7 steps): 12 s on 16 vCPUs (Intel Xeon).", "PBEsol+U single point with band energies, 2 runs (13 atoms, 256 k-points, spin-polarised): 18 s (bands at 39 k-points) and 20 s (bands at 80 k-points) on 16 vCPUs (Intel Xeon).", "PBEsol+U DFPT permittivity and Born charges with their ground state (13 atoms, 81 k-points, further k-points of its own for the field's response, spin-polarised): 40 s on 16 vCPUs (Intel Xeon).", "phonopy, phonon spectrum and thermal properties from given force constants (13 atoms): 17 s on 4 vCPUs (Intel Xeon).", "phonopy, phonon density of states from given force constants (13 atoms): 8 s on 4 vCPUs (Intel Xeon).", "phonopy, phonon dispersion from given force constants (13 atoms): 1 s on 4 vCPUs (Intel Xeon).", "Together these used 15 vCPU-hours."]}}